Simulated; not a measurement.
{"material": "amorphous Y₀.₇Ba₀.₃O₁.₃₅ on GaN", "family": "amorphous insulators on GaN and silicon carbide", "design": {"channel": "GaN", "host": "Y", "guest": "Ba", "share": 0.3, "nitrogen": 0}, "what": "one cell of amorphous Y₀.₇Ba₀.₃O₁.₃₅", "formula": "Ba12Y28O54", "method": "Quenched from the melt with the learned potential PET-MAD, which also gave the vibrations, and relaxed with its cell in r²SCAN (our DFT code). The gap with vibrations is from one snapshot, so its difference from the gap at rest is noisy. A gap is at Γ. It passes over one filled level for every 20 anions, and up to as many empty ones that are spread over fewer than ten atoms. The optical permittivity is from r²SCAN in VASP.", "check_against_measurements": {"summary": "Barriers for holes were compared with 18 photoemission values from three groups, mostly of simple oxides on GaN. A change of insulator within one group's values was 0.63 eV off, against 1.03 eV for predicting no change, but among the metal oxides alone it was hardly better than predicting no change. Barriers for electrons failed the same check (1.6 eV off, no better than no change), and oxynitrides, the interface's own dipole and the other properties are unchecked.", "properties": {"barrier for holes": {"bar": "missed, with an error in a change of 0.63 eV, where 0.5 was allowed and predicting no change gives 1.03", "least_change_taken_as_resolved": "0.65 eV"}}, "failed": {"barrier for electrons": "an error in a change of 1.63 eV, against a bar of 0.50 and 1.60 for predicting no change"}}, "known_limit": "Against 12 measured cases on GaN and SiC, ten of this method's conduction edges were within about 0.8 eV, as often high as low. MgO's was about 3 eV too low, and that of an oxide of Al and Ti 1.5 eV too high. So a change in the barrier for electrons between insulators was no better than predicting none.", "caveats": ["By our own rule, a cell is partly crystallised if its cations' strongest Bragg peak is over half a perfect crystal's. Glassy ones have 0.15 to 0.4 of it, and some lie between.", "The hybrid's gaps of these glasses can miss those of real films by about 2 eV either way. Silica's is 9.9 eV against a measured 8.9 (Afanas'ev and Stesmans, 2000), and MgO's barriers on GaN are 2.3 eV for holes and 0.1 for electrons, against a measured 1.2 and 2.8 (Supardan and colleagues, 2019)."], "quench_ps": 13.8, "partly_crystallised": false, "density_g_cm3": 4.973, "optical_permittivity_zz": 3.634, "gap_ev": {"r2scan": 3.357, "hse06": 4.292, "dielectric_dependent_pbe0": 5.239, "dielectric_dependent_pbe0_with_vibrations": 5.071}, "cations": {"Ba": {"anions_around": 5.583, "median_bond_angstrom": 2.677}, "Y": {"anions_around": 5.679, "median_bond_angstrom": 2.273}}, "largest_force_left_ev_angstrom": 0.034, "structure_from_learned_potential": {"lattice_angstrom": [[11.982, 0.0, 0.0], [0.0, 11.982, 0.0], [0.0, 0.0, 11.982]], "sites_fractional": [["O", 0.3155, 0.3169, 0.609], ["Y", 0.8747, 0.8251, 0.8743], ["Y", 0.2612, 0.945, 0.6071], ["O", 0.188, 0.1261, 0.214], ["Y", 0.7362, 0.2867, 0.4428], ["Y", 0.2417, 0.2188, 0.7549], ["O", 0.2028, 0.9613, 0.973], ["O", 0.1152, 0.42, 0.1854], ["O", 0.3653, 0.28, 0.8717], ["O", 0.4436, 0.0071, 0.7922], ["Ba", 0.0587, 0.8502, 0.1042], ["O", 0.1007, 0.6334, 0.3563], ["Y", 0.2357, 0.756, 0.3818], ["O", 0.9255, 0.9671, 0.9816], ["Y", 0.3738, 0.7411, 0.1397], ["Ba", 0.4971, 0.4649, 0.4653], ["Ba", 0.7575, 0.5515, 0.6735], ["O", 0.279, 0.8099, 0.7298], ["Y", 0.9743, 0.5453, 0.4525], ["O", 0.3503, 0.3557, 0.337], ["Y", 0.438, 0.725, 0.6408], ["Ba", 0.4722, 0.417, 0.7517], ["O", 0.0433, 0.5764, 0.618], ["O", 0.6433, 0.4043, 0.3296], ["O", 0.5939, 0.1438, 0.4457], ["Y", 0.7943, 0.1106, 0.9892], ["O", 0.0895, 0.4589, 0.9229], ["O", 0.5514, 0.2233, 0.7384], ["Y", 0.12, 0.015, 0.3419], ["O", 0.8282, 0.3876, 0.8056], ["Ba", 0.4819, 0.9435, 0.3826], ["O", 0.9029, 0.3816, 0.4337], ["O", 0.3576, 0.0775, 0.5181], ["O", 0.808, 0.1791, 0.3153], ["O", 0.8909, 0.1445, 0.8226], ["O", 0.3395, 0.567, 0.6441], ["O", 0.2859, 0.7171, 0.9909], ["O", 0.8488, 0.197, 0.5848], ["Y", 0.3005, 0.0287, 0.1123], ["Y", 0.0639, 0.036, 0.8646], ["Ba", 0.1546, 0.6459, 0.838], ["Ba", 0.2509, 0.3146, 0.0482], ["O", 0.8385, 0.934, 0.4979], ["O", 0.5558, 0.8962, 0.5969], ["O", 0.552, 0.7114, 0.1218], ["Y", 0.7028, 0.7974, 0.5179], ["O", 0.7433, 0.5522, 0.0683], ["Y", 0.6127, 0.653, 0.9598], ["Y", 0.2804, 0.2371, 0.451], ["O", 0.8874, 0.2949, 0.0284], ["O", 0.9791, 0.9152, 0.7493], ["O", 0.7144, 0.034, 0.1534], ["O", 0.4223, 0.1558, 0.0796], ["O", 0.9697, 0.9723, 0.2631], ["O", 0.7717, 0.8127, 0.7083], ["Y", 0.1923, 0.4651, 0.6199], ["Ba", 0.9846, 0.2463, 0.2229], ["O", 0.5858, 0.6492, 0.5571], ["O", 0.503, 0.7578, 0.8264], ["O", 0.709, 0.8017, 0.9491], ["Ba", 0.9785, 0.535, 0.075], ["O", 0.1747, 0.0588, 0.7168], ["O", 0.1406, 0.406, 0.4599], ["O", 0.6547, 0.2433, 0.9722], ["Y", 0.5287, 0.0925, 0.6118], ["Ba", 0.9894, 0.7885, 0.5767], ["Y", 0.3511, 0.8659, 0.8846], ["O", 0.9885, 0.7141, 0.9525], ["Y", 0.0058, 0.2739, 0.5385], ["O", 0.4358, 0.906, 0.0681], ["O", 0.0927, 0.3223, 0.6952], ["O", 0.2592, 0.8797, 0.2442], ["Y", 0.7994, 0.9989, 0.3224], ["O", 0.109, 0.1619, 0.4466], ["Y", 0.9919, 0.3169, 0.8617], ["O", 0.3592, 0.8091, 0.4983], ["Y", 0.8559, 0.0231, 0.6546], ["O", 0.6409, 0.014, 0.9347], ["O", 0.3333, 0.6318, 0.2833], ["O", 0.6687, 0.3741, 0.5983], ["O", 0.6687, 0.8517, 0.3398], ["Y", 0.6191, 0.9015, 0.7837], ["Y", 0.22, 0.4837, 0.3081], ["Y", 0.7393, 0.4013, 0.9649], ["Ba", 0.5873, 0.2258, 0.2125], ["O", 0.6282, 0.5074, 0.8588], ["Ba", 0.6863, 0.6097, 0.2656], ["O", 0.8341, 0.6591, 0.4746], ["O", 0.13, 0.203, 0.9066], ["O", 0.1434, 0.8912, 0.4758], ["Y", 0.62, 0.9014, 0.0796], ["Y", 0.7333, 0.249, 0.7244], ["O", 0.6917, 0.0576, 0.7022], ["Y", 0.5032, 0.151, 0.9062]]}, "structure_after_r2scan": {"lattice_angstrom": [[11.878, 0.06, 0.028], [0.06, 12.166, 0.302], [0.028, 0.302, 11.563]], "sites_fractional": [["O", 0.3062, 0.3274, 0.5792], ["Y", 0.8726, 0.826, 0.8945], ["Y", 0.277, 0.9456, 0.6263], ["O", 0.2519, 0.1068, 0.2742], ["Y", 0.73, 0.3041, 0.4378], ["Y", 0.2281, 0.219, 0.7311], ["O", 0.2065, 0.9544, 0.9937], ["O", 0.1103, 0.3859, 0.1636], ["O", 0.3582, 0.268, 0.8436], ["O", 0.4426, 0.9926, 0.7922], ["Ba", 0.057, 0.8276, 0.1363], ["O", 0.0599, 0.6192, 0.26], ["Y", 0.2244, 0.7373, 0.4297], ["O", 0.9191, 0.969, 0.9987], ["Y", 0.3743, 0.7306, 0.1757], ["Ba", 0.4683, 0.4823, 0.4366], ["Ba", 0.7503, 0.5505, 0.6521], ["O", 0.2873, 0.8035, 0.7472], ["Y", 0.9754, 0.5702, 0.4191], ["O", 0.343, 0.3559, 0.3057], ["Y", 0.4488, 0.7192, 0.6512], ["Ba", 0.4724, 0.409, 0.7331], ["O", 0.1037, 0.6273, 0.5398], ["O", 0.6265, 0.3993, 0.3117], ["O", 0.627, 0.1365, 0.4218], ["Y", 0.7881, 0.1134, 0.983], ["O", 0.0988, 0.4533, 0.8925], ["O", 0.5412, 0.21, 0.7111], ["Y", 0.1227, 0.0072, 0.3701], ["O", 0.8202, 0.3958, 0.7979], ["Ba", 0.4663, 0.9358, 0.376], ["O", 0.8688, 0.43, 0.447], ["O", 0.3701, 0.0766, 0.5174], ["O", 0.8696, 0.2073, 0.3529], ["O", 0.8965, 0.1497, 0.8217], ["O", 0.339, 0.569, 0.6414], ["O", 0.2975, 0.7127, 0.0155], ["O", 0.8425, 0.2175, 0.5892], ["Y", 0.3093, 0.0167, 0.1297], ["Y", 0.0649, 0.0336, 0.8811], ["Ba", 0.1765, 0.6423, 0.8515], ["Ba", 0.2598, 0.3154, 0.024], ["O", 0.8378, 0.9447, 0.5093], ["O", 0.5634, 0.8943, 0.6004], ["O", 0.5427, 0.6709, 0.149], ["Y", 0.7067, 0.8081, 0.5101], ["O", 0.7503, 0.5455, 0.0645], ["Y", 0.6095, 0.6506, 0.9749], ["Y", 0.2833, 0.2227, 0.4239], ["O", 0.8763, 0.2899, 0.0196], ["O", 0.9711, 0.9271, 0.7652], ["O", 0.72, 0.0689, 0.1636], ["O", 0.4147, 0.1475, 0.0646], ["O", 0.976, 0.9928, 0.2716], ["O", 0.7689, 0.7921, 0.729], ["Y", 0.1891, 0.4667, 0.602], ["Ba", 0.9981, 0.2098, 0.1819], ["O", 0.5863, 0.6583, 0.5417], ["O", 0.5071, 0.758, 0.8406], ["O", 0.7104, 0.7994, 0.9871], ["Ba", 0.9745, 0.5247, 0.0648], ["O", 0.1787, 0.0528, 0.727], ["O", 0.1143, 0.4243, 0.4359], ["O", 0.6519, 0.2431, 0.9263], ["Y", 0.5467, 0.0832, 0.5935], ["Ba", 0.9776, 0.7894, 0.6111], ["Y", 0.3559, 0.8594, 0.9004], ["O", 1.0, 0.7149, 0.953], ["Y", 0.9887, 0.288, 0.4977], ["O", 0.4517, 0.8989, 0.1311], ["O", 0.0784, 0.3285, 0.6702], ["O", 0.2433, 0.8595, 0.2715], ["Y", 0.7997, 0.0353, 0.3393], ["O", 0.1136, 0.162, 0.46], ["Y", 0.9863, 0.3173, 0.8457], ["O", 0.3621, 0.8085, 0.5103], ["Y", 0.8685, 0.0466, 0.6593], ["O", 0.6345, 0.0089, 0.9495], ["O", 0.3177, 0.6176, 0.3218], ["O", 0.6516, 0.3778, 0.5913], ["O", 0.673, 0.8763, 0.3235], ["Y", 0.6238, 0.8976, 0.7946], ["Y", 0.2012, 0.4771, 0.2796], ["Y", 0.7301, 0.4013, 0.9592], ["Ba", 0.5561, 0.2289, 0.2111], ["O", 0.6066, 0.5098, 0.8661], ["Ba", 0.7042, 0.5915, 0.2703], ["O", 0.8429, 0.6823, 0.4743], ["O", 0.1247, 0.2023, 0.9046], ["O", 0.1428, 0.8857, 0.5098], ["Y", 0.6395, 0.9088, 0.117], ["Y", 0.7215, 0.2536, 0.727], ["O", 0.6999, 0.0553, 0.7129], ["Y", 0.4973, 0.1401, 0.8888]]}, "run_times": ["r²SCAN and HSE06 on the channel's crystal in our DFT code (4 atoms): 11 s on 16 vCPUs (Intel Xeon).", "melt, quench and vibrations of the glass with PET-MAD, 6 runs (94 atoms): 1,695 to 3,672 s each on 4 vCPUs (AMD EPYC).", "r²SCAN relaxation of the glass in our DFT code, 6 runs (94 atoms): 184 to 677 s each on 16 vCPUs (Intel Xeon).", "levels of the glass in our DFT code, once with HSE06 and twice with dielectric-dependent PBE0, 6 runs (94 atoms): 364 to 770 s each on 16 vCPUs (Intel Xeon).", "melt and quench of the insulator on the channel with PET-MAD, 10 runs (278 atoms): 1,029 to 1,804 s each on 16 vCPUs (AMD EPYC).", "r²SCAN relaxation of the stack in our DFT code, 10 runs (368 atoms): 343 to 2,339 s each on 16 vCPUs (Intel Xeon)."]}